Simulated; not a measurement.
{"formula": "Zn2WMoO6", "space_group": "P2_1/c", "property": "Bader charges", "method": {"name": "r²SCAN+U (U = 3 eV on W and 2.7 eV on Mo), with Bader's analysis of the density", "program": "our DFT code", "known_error": "In our tests on over 100 crystals, our DFT code's and VASP's mean charges of an element differed by 0.01 e in the median, and by about 0.3 e at most, in perchlorates, where our DFT code's match a calculation with all the electrons."}, "notes": ["A Bader charge is not an oxidation state: in a salt it's usually smaller, and in an alloy it also counts how the atoms share the space.", "Our own script averages the atoms' charges, and gives any maximum of the density on a bond between two like atoms of a non-metal or metalloid to those atoms.", "The values leave out spin–orbit coupling.", "The remaining notes are on the crystal's structure and ground state.", "The gap in r²SCAN+U may be too narrow, but a U on Mo or W can also open a gap in a crystal that is really a metal.", "The magnetic orders were compared without spin–orbit coupling, which is strong on W, and can change which is lowest.", "r²SCAN+U can choose the wrong magnetic order, or give one to a crystal that really has none."], "structure": {"cell": {"a": 5.278, "b": 5.291, "c": 9.305, "beta": 123.53}, "sites": [["Zn", "4e", 0.2681, 0.0217, 0.7511], ["W", "2a", 0, 0, 0], ["Mo", "2d", 0.5, 0, 0.5], ["O", "4e", 0.0818, 0.1784, 0.424], ["O", "4e", 0.2581, 0.6581, 0.4397], ["O", "4e", 0.3588, 0.1057, 0.2403]], "relaxed_in": "r²SCAN+U (U = 3 eV on W and 2.7 eV on Mo)", "starting_structure": "a calculated one from the Alexandria database"}, "values": {"mean_charges_e": {"Zn": 1.35, "W": 2.87, "Mo": 2.01, "O": -1.26}, "mean_basin_volumes_Å3": {"Zn": 9.3, "W": 9.7, "Mo": 12.2, "O": 11.3}}, "ground_state": {"method": "r²SCAN+U", "program": "our DFT code", "energy_above_hull_meV_per_atom": 83, "magnetic_order": "ferromagnetic"}, "run_times": {"this_property": ["Our DFT code, r²SCAN+U single point with Bader charges (20 atoms, 200 k-points, spin-polarised): 41 s on 16 vCPUs (AMD EPYC)."]}}